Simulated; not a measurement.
{"formula": "Ca2Pd5Ge2", "space_group": "P4/mmm", "property": "optical response and colour of a metal", "method": {"name": "r²SCAN", "program": "dft", "known_error": "In our tests on 21 metals, its reflectance near 633 nm missed the measured one by 4 percentage points in the median, but by 19 to 28 in copper, TiN and AuAl₂, and in an earlier test by 38 in VN."}, "notes": ["The spectrum is that of independent particles, without local fields or spin–orbit coupling. The free electrons' damping isn't calculated, but taken as 0.1 eV. The transitions between bands are smeared by 0.1 eV, and their lifetimes, which would smooth peaks and dips, are left out.", "A reflectance is a flat surface's at normal incidence, and the colour is that of its mirror reflection in daylight. They and ε are means over polarisations. The film is free-standing and has that mean ε, and the sunlight is AM1.5G. The sphere is far smaller than the wavelength, and a value for a range is a mean over photon energy.", "The lowest plasmon is taken as the first energy at which ε₁ rises through zero with an ε₂ under 2, or under 5 if that zero is sharp. The strongest peak of energy loss can lie far higher. Over 8 eV ε₁ often grazes zero, so the plasmon can be many eV wide, and another zero could have counted. Its energy hasn't been tested against measurement."], "structure": {"cell": {"a": 4.234, "c": 9.025}, "sites": [["Ca", "1a", 0, 0, 0], ["Ca", "1b", 0, 0, 0.5], ["Pd", "1c", 0.5, 0.5, 0], ["Pd", "4i", 0, 0.5, 0.2252], ["Ge", "2h", 0.5, 0.5, 0.3591]], "relaxed_in": "r²SCAN", "starting_structure": "a calculated one from the Alexandria database"}, "values": {"unscreened_plasma_energy_of_free_electrons_eV": 4.42, "least_unscreened_plasma_energy_over_polarisations_eV": 4.35, "polarisation_of_plasmon_and_onset": "none, as they are those of the mean ε", "lowest_plasmon_eV": 10.96, "interband_onset_eV": null, "reflectance_percent": {"450 nm": 55, "550 nm": 60, "633 nm": 63, "650 nm": 62}, "permittivity_at_633_nm": {"ε1": -8.4, "ε2": 18}, "interband_ε2": {"0.5 eV": 61, "0.75 eV": 44, "1 eV": 30, "1.25 eV": 33, "1.5 eV": 21, "2 eV": 17, "3 eV": 8.2, "5 eV": 5.5}, "plasmonic_quality_−ε1/ε2_at_633_nm": 0.47, "colour_CIELAB": {"L*": 82, "a*": 0, "b*": 5, "C*": 5}, "sunlight_absorbed_by_an_opaque_piece_percent": 36, "daylight_through_a_10_nm_film_percent": 29, "width_of_hyperbolic_range_eV": 0.0, "absorption_of_a_small_sphere_in_water_um2_per_um3": {"400 to 700 nm": 23, "700 to 1350 nm": 5.3}, "mean_interband_ε2_from_800_to_2500_nm": 35}, "ground_state": {"method": "r²SCAN", "program": "dft", "energy_above_hull_meV_per_atom": 42, "magnetic_order": "none"}, "notes_on_the_results": {"notes": ["The free electrons' plasma energy is 4.42 eV (4.4 across c and 4.5 along c). The mean ε₁ first rises through zero at 4.35 eV, but with an ε₂ of 4.9 that is too damped to count as a plasmon. With such a loss a zero counts only if its width is under a fifth of its energy, and this one's width is more than that energy. The lowest zero that is sharp, or has little loss, is the plasmon at 10.96 eV.", "The mean ε₂ of the transitions between bands is already over 1 at 0.3 eV, the lowest energy that is looked at, so no onset is given. A clear window, in which it stays under 1 just above the plasmon, is looked for only where the plasmon lies under 5 eV.", "At 633 nm, depending on the polarisation, it reflects 64% across c and 60% along c, a contrast of 4 points.", "Between 0.5 and 5 eV, a small sphere of it in water absorbs with its most prominent peak at 4.08 eV, where its cross-section for each volume is 72 μm² per μm³ and ε is −1.5 + 4.7i for the polarisation that absorbs most. The sphere's plasmon needs ε₁ near −3.5 and a small ε₂.", "From 4.51 eV to 5.40 eV, ε₁ is negative for one polarisation and positive for another, and that is the widest of several such stretches. But to count as hyperbolic it has to be larger in size than ε₂ in both, and no such range is 0.05 eV wide. Within that stretch it comes nearest at 4.95 eV, where ε is 0.67 + 5.3i across c and −0.73 + 6.0i along c."]}, "run_times": {"this_property": ["r²SCAN single point with independent-particle optics (9 atoms, 384 k-points, 192-point k-mesh for the optics, 154 bands, k·p interpolation between the k-points): 83 s on 4 vCPUs (AMD EPYC)."]}}